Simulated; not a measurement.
{"formula": "Bi4FeS7", "space_group": "C2/m", "property": "surface energy and band edges", "of": {"face": "(3 1 -1)", "termination": "S, with Bi at 0.23 Å beneath it as cut"}, "method": {"name": "r²SCAN on a slab", "program": "dft", "known_error": "Magnets with a gap are untested, and on ten faces of other crystals ionisation energies were on average 0.8 eV too low in r²SCAN and 0.4 eV off in HSE06, and up to 1.7 and 1.1 too low."}, "notes": ["The slab was started in the crystal's magnetic order, and no other was tried at the face.", "The moments are sizes, for each element's outermost atoms, however deep those lie. Each is within a sphere whose radius is about 0.4 of its atom's shortest bond, so a change in that bond at the face changes the value by that alone.", "The cut breaks 7.9 Bi–S (2.74 to 2.99 Å) and 2.0 Fe–S (2.70 Å) bonds per nm², for the two new faces together.", "The slab's atoms weren't shaken in DFT, so any distortion that orders the orbitals at the face may have been missed. In our tests with a U on six faces whose ions have a choice of orbitals, shaking lowered two surface energies, by 12 and 23%.", "The slab is bare and stoichiometric. A learned potential (PET-OMat) chose its cut and starting positions, from which r²SCAN relaxed it, with its middle held. A reconstruction may have been missed.", "The remaining notes are on the crystal's structure and ground state.", "r²SCAN's large moments can open a gap in a chalcogenide or pnictide of Fe, Co or Ni that is really a metal, as FeSe is, though a real gap may also be over twice as wide.", "r²SCAN can choose the wrong magnetic order, or give one to a crystal that really has none."], "caution": "Some of these results are doubtful; see the notes after them.", "values": {"surface_energy_J_per_m2": null, "ionisation_energy_eV": 4.44, "electron_affinity_eV": 3.81, "gap_at_face_eV": 0.63, "tensile_surface_stress_averaged_over_directions_N_per_m": -0.1, "outer_atoms_move_out_from_slab_middle_A": {"S": -0.11}, "moment_within_spheres_of_topmost_atoms_μB": {"Fe": 3.32}, "their_moment_within_spheres_in_the_crystal_μB": {"Fe": 3.38}}, "structure": {"cell": {"a": 12.75, "b": 3.985, "c": 11.936, "beta": 104.33}, "sites": [["Bi", "4i", 0.1202, 0, 0.4233], ["Bi", "4i", 0.3175, 0, 0.1563], ["Fe", "2a", 0, 0, 0], ["S", "2d", 0, 0.5, 0.5], ["S", "4i", 0.0306, 0, 0.8103], ["S", "4i", 0.2535, 0, 0.6395], ["S", "4i", 0.3534, 0, 0.9505]], "relaxed_in": "r²SCAN", "starting_structure": "a measured one from the Crystallography Open Database", "slab": {"atoms": 144, "thickness_A": 17.4, "surface_cell": {"a": 12.22, "b": 17.48, "gamma": 108.4}}}, "ground_state": {"method": "r²SCAN", "program": "dft", "energy_above_hull_meV_per_atom": 31, "magnetic_order": "antiferromagnetic"}, "notes_on_the_results": {"notes": ["Relaxed in a learned potential, the crystal would itself distort in this face's cell. That may have lowered the surface energy by up to 0.03 J/m², so it isn't given as a value. The slab's free planes may have distorted too, so its other values are less sure.", "The surface energy isn't converged with thickness, or else the two slabs' spins or orbitals are in different states: a thinner slab gives 0.32 J/m².", "A calculation of the band edges in HSE06 failed.", "The surface stress isn't converged with thickness: a thinner slab gives -0.4 N/m.", "The values leave out spin–orbit coupling, which takes the crystal's gap from 0.63 to 0.00 eV, and can move both band edges. If it inverts the bands, the real face may have states that cross the gap."]}, "run_times": {"this_property": ["The learned potential PET-OMat, first guess at the structure, which DFT may not use (24 atoms): 7 s on 4 vCPUs (Intel Xeon).", "The learned potential PET-OMat, screening and relaxations of candidate slabs, 4 runs: from 8 s (at most 96 atoms) to 17 min (at most 96 atoms, 14 faces) on 16 vCPUs, summing to 22 min.", "r²SCAN single point, 10 runs (spin-polarised): from 26 s (24 atoms, 10 k-points, cell with vacuum) to 7.3 min (144 atoms, 6 k-points, cell with vacuum) on 16 vCPUs (AMD EPYC), summing to 26 min.", "r²SCAN single point, 4 runs (6 k-points, spin-polarised, cell with vacuum): from 5.8 min (144 atoms) to 47 min (216 atoms) on 32 vCPUs, summing to 86 min.", "r²SCAN relaxation in a fixed cell, 4 runs (spin-polarised, cell with vacuum): from 55 s (24 atoms, 12 k-points, 7 steps) to 5.3 min (144 atoms, 2 k-points, 7 steps) on 16 vCPUs (AMD EPYC), summing to 13 min.", "r²SCAN relaxation in a fixed cell, 4 runs (spin-polarised, cell with vacuum): from 7.9 min (144 atoms, 4 k-points, 9 steps) to 36 min (216 atoms, 2 k-points, 12 steps) on 32 vCPUs (AMD EPYC), summing to 64 min.", "r²SCAN single point with band energies, 4 runs (spin-polarised): from 16 s (24 atoms, 20 k-points, bands at 1 k-point) to 12 min (144 atoms, 6 k-points, bands at 14 k-points, cell with vacuum) on 16 vCPUs (AMD EPYC), summing to 17 min.", "r²SCAN single point with band energies, 2 runs (216 atoms, 6 k-points, bands at 10 k-points, spin-polarised, cell with vacuum): 25 to 42 min each on 32 vCPUs (Intel Xeon).", "HSE06 single point with band energies (24 atoms, 20 k-points, bands at 2 k-points, spin-polarised): 93 s on 32 vCPUs (AMD EPYC).", "HSE06 single point (24 atoms, 10 k-points, spin-polarised, cell with vacuum): 73 min on 16 vCPUs (AMD EPYC).", "HSE06 single point, with its SCF unconverged (96 atoms, 2 k-points, spin-polarised, cell with vacuum): 44 min on 32 vCPUs (Intel Xeon).", "HSE06 single point, out of memory (96 atoms, 2 k-points, spin-polarised, cell with vacuum): 13 s on 16 vCPUs (AMD EPYC).", "Together these used 180 vCPU-hours.", "These runs were for 4 cuts of its faces together."]}}